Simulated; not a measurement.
{"formula": "CaH2", "space_group": "Pnma", "property": "point defect", "of": {"defect": "Mg on Ca's site"}, "method": {"name": "HSE06 supercell at one k-point, with the atoms held where r²SCAN left them after a search in PBEsol, and corrected for its size", "program": "VASP 6.6.1, with our DFT code for the band gap and the permittivities, and pydefect 0.10.1 for the correction"}, "notes": ["Charges from +2 to −2 were calculated, in a supercell of 72 atoms whose images lie 9.6 Å apart. There, at one mean-value k-point, away from Γ, VASP relaxed 17 defect structures with PBEsol, and then, with r²SCAN, the best at each charge that the defect held. A relaxation stops, often at its first step in the second functional, once it is predicted to gain under 4 meV more in the first or 8 meV in the second, and that gain is counted. One that runs out of steps may have up to 50 meV left. The size correction (after Kumagai and Oba) uses a static permittivity of 10.5 to 11.1 by axis.", "An electron that might trap itself beside it wasn't sought. This Mg has no valence electron left to give once the defect's charge is 0, so at +2 the further holes are on the host's atoms. Only the nearest neighbours are listed, so longer bonds may be left out.", "The remaining notes are on the crystal's structure and ground state.", "The gap in r²SCAN is typically 20 to 30% too narrow, by our tests."], "caution": "Some of these results are doubtful; see the notes after them.", "structure": {"cell": {"a": 5.888, "b": 3.555, "c": 6.759}, "sites": [["Ca", "4c", 0.2392, 0.25, 0.1111], ["H", "4c", 0.3557, 0.25, 0.4278], ["H", "4c", 0.4737, 0.25, 0.8238]], "relaxed_in": "r²SCAN", "starting_structure": "a measured one from the Crystallography Open Database"}, "values": {"host_band_gap_eV": 4.05, "stable_charges": [2, 0], "transition_levels": [{"charges": "+2/0", "above_valence_band_eV": 1.15, "below_conduction_band_eV": 2.91}]}, "ground_state": {"method": "r²SCAN", "program": "our DFT code", "energy_above_hull_meV_per_atom": 0, "magnetic_order": "none"}, "notes_on_the_results": {"notes": ["VASP then ran HSE06 on four of the defect's structures and on the perfect cell, with the atoms held. Those are the states that were stable in r²SCAN or might become so, and the hybrid hasn't tested any other charge. The valence-band top is the perfect cell's highest level, moved by r²SCAN's step from its k-point to the true top, and the gap of 4.1 eV is HSE06's by our DFT code.", "As the Fermi level rises through the gap, the defect's charge goes from +2 to 0. (+2/0) lies 1.15 eV above the valence-band top and 2.91 eV below the conduction-band bottom. It takes more than one electron at once (negative U), and there the charge +1 lies 0.66 eV higher. No negative state was found to be stable in the gap.", "Counting from the valence-band top, the study from r²SCAN's energies, in the same gap, has (+2/0) at 1.05 eV.", "At a charge of 0, it has 7 H at 1.98 to 2.54 Å, where Ca had 9 H at 2.24 to 2.61 Å (of which 2 H are now 2.94 Å away). At a charge of +2, it has 7 H at 1.92 to 2.30 Å, where Ca had 9 H at 2.24 to 2.61 Å (of which 2 H are now 2.98 to 3.31 Å away), and lies 0.7 Å off the site, and one H atom has moved 1.5 Å off its site, and two H have formed a bond of 0.79 Å.", "At a charge of +2, HSE06 leaves a force of 1.0 eV/Å, net of any in the perfect cell, on an atom, so that state might gain up to some tenths of an eV by relaxing.", "HSE06 often makes so wide a gap too narrow, by a few tenths of an eV or, in the widest, by over 2 eV, so levels may lie further from one edge or both than is given, and one just inside the true gap may be missed.", "The remaining notes are on the crystal's structure and ground state.", "Only estimates put some other structures of this formula higher, so one may still be lower. They rest partly on a stored DFT result in VASP's r²SCAN, shifted by a fit to the scale of our DFT code's r²SCAN, and partly on a structure that a learned potential relaxed, and DFT didn't."], "on_the_method": {"known_error": "This sort of defect wasn't checked systematically, but donors' levels deeper than 0.1 eV were 0.3 eV from measured ones on average, and anion vacancies' 0.5 eV."}}, "run_times": {"this_property": ["Our DFT code, r²SCAN single point (12 atoms, 60 k-points): 5 s on 4 vCPUs (AMD EPYC).", "Our DFT code, HSE06 single point with band energies (12 atoms, 54 k-points, bands at 5 k-points): 27 s on 16 vCPUs (AMD EPYC).", "Our DFT code, r²SCAN single point with band energies (12 atoms, 160 k-points, bands at 4 k-points): 8 s on 4 vCPUs (AMD EPYC).", "Our DFT code, r²SCAN DFPT Γ-point phonons, permittivity and Born charges with their ground state (12 atoms, 60 k-points, further k-points of its own for the field's response): 12 s on 16 vCPUs (AMD EPYC).", "pydefect, finite-size charge corrections, 39 runs: 2 to 7 s each on 4 vCPUs, summing to 1.9 min.", "Its runs, timed or not, include those on the perfect crystal, and the semilocal search for the defect's structures."]}}